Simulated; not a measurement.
{"fragment": "cyclo[C(CHO)CHCHCHCH]", "formula": "C6H5O", "face": "Rh(100)", "about": "Part of a network of reactions for the thermal atomic layer deposition of Rh on itself. The slab was cut from the crystal at rev-vdW-DF2's lattice (a = 3.811 Å), and is 7.6 Å thick, with its lowest 60% of atoms held. In rev-vdW-DF2 its surface energy is 14% above that of the lowest face that was tried, (111). In rev-vdW-DF2's tests of this slab with Cl, CO and an adatom, a finer k-mesh than the energies' moved an energy of adsorption by up to 0.01 eV (0.6%), a wider cell (where the site was the same) by 0.007 eV (0.4%), and more held layers by 0.02 eV (1.1%), where the percentages are of those energies' mean size.", "method": "Plane-wave PAW DFT. rev-vdW-DF2 made the structures and vibrations, from starts that learned potentials proposed, and r²SCAN+rVV10, optB88-vdW and RPBE are single points on those structures. optB88-vdW is close kin to rev-vdW-DF2, so their agreement shows little, and RPBE has no dispersion, so it binds large fragments too weakly. A star marks what is adsorbed. Each fragment is alone in its cell on a clean face, where a film that grows is crowded and rough. Energies are electronic, with no zero-point energy unless they say so. The slab is Rh80, with its lowest 48 atoms held, in a cell of 1.16 nm² by 22.5 Å, with a dipole correction. Its k-mesh is 2×2 shifted for structures and 3×3 for energies, which are extrapolated from a Gaussian smearing of 0.2 eV. Each energy had a search for lower electronic states. rev-vdW-DF2's also tested for a magnet, and the other methods have spin only where it found one. Free molecules and solids were relaxed in rev-vdW-DF2 too, in cells and meshes of their own, and each method has one cutoff for them and the slab. Atoms count as bonded within 1.22 times the sum of their covalent radii plus 0.1 Å, and hollows of different stacking aren't told apart. Wavenumbers are with the slab held still, so by the reduced mass the stretch of a bond to one of its atoms is too low, by up to about half where that atom is much the lighter.", "search": "The learned potential PET-MAD relaxed 112 starts, which were made by docking it at random sites. It then tried 96 changes to the lowest. Another learned potential relaxed 144 more starts. DFT relaxed 4 of the proposed structures.", "known_errors": ["Against 9 binding energies of H, O and small molecules on Ru, Rh and Ir, derived from measurements, the mean absolute error was 0.33 eV (29% of the mean size) in rev-vdW-DF2, 0.49 (43%) in r²SCAN+rVV10, 0.33 (29%) in optB88-vdW and 0.29 (25%) in RPBE. In rev-vdW-DF2, all of them were too strong. RPBE's error is mostly that of NH₃ and two alkanes, which it binds too weakly or not at all. In rev-vdW-DF2, 7 differences between them of over 0.2 eV (0.61 on average) were 25% off, and 100% had the right sign. So rev-vdW-DF2 missed our pass mark (0.2 eV and 25%, with differences under 50% off and 85% right in sign). Trends between faces are barely tested. No measured case had a halogen, a precursor or a large ligand, or was on Mo or a compound.", "A random 75 early fragments were searched again, about three times as hard and from another seed. In rev-vdW-DF2 that found a state over 0.1 eV lower (3% of a mean formation energy) in 6 of them, by at most 0.8 eV. The larger ones among them had had about 50 to 65 starts on PET-MAD, where later ones have 112."], "first_starts_that_became_something_else_on_PET-MAD": {"cyclo[C(CHO)CCHCHCH]* + H*": 10, "cyclo[C(CHO)CHCCHCH]* + H*": 3, "cyclo[C(CO)CHCHCHCH]* + H*": 1}, "formation_energy_eV": {"reaction": "H2O(g) + 6 CH4(g) → cyclo[C(CHO)CHCHCHCH]* + 10.5 H2(g)", "rev-vdW-DF2": 4.66, "r²SCAN+rVV10": 5.19, "optB88-vdW": 4.7, "RPBE": 7.26, "range": "2.60 eV, 48% of their mean size (0.53 eV without RPBE)", "signs": "agree"}, "in_rev-vdW-DF2": {"bonded": "O to 1 Rh; C to 1 Rh (×6)", "bonds_to_the_slab_Å": {"O1–Rh(s)": [2.07], "C2–Rh(s)": [2.17], "C4–Rh(s)": [2.19], "C5–Rh(s)": [2.19], "C7–Rh(s)": [2.35], "C9–Rh(s)": [2.21], "C11–Rh(s)": [2.11]}, "own_bonds_Å": {"O1–C2": 1.32, "C2–C4": 1.45, "C4–C5": 1.48, "C5–C7": 1.46, "C7–C9": 1.44, "C4–C11": 1.47, "C9–C11": 1.47}, "bader_charge_e": -0.52, "bader_charges_e": {"O1": -1.01, "C2": 0.61, "C4": -0.08, "C5": -0.1, "C7": -0.09, "C9": -0.09, "C11": -0.09}, "work_function_eV": {"clean": 5.37, "with_it": 4.76}, "d_band_centre_of_the_bonded_atoms_when_clean_eV": -1.69, "largest_move_of_a_slab_atom_Å": 0.12, "wavenumbers_cm-1": "72 86 119 208 274 307 359 389 443 477 571 612 671 745 762 765 789 813 866 872 950 970 1029 1112 1168 1204 1243 1289 1320 1339 1372 2891 3036 3051 3088 3117", "poses_and_their_eV_above_it_on_the_structures_mesh": [["O to 1 Rh; C to 1 Rh (×6)", 0.0], ["O to 2 Rh; C to 2 Rh (×2); C to 1 Rh (×4)", 0.0], ["O to 2 Rh; C to 2 Rh; C to 1 Rh (×5)", 0.0]], "structure_Å": "O1 0.00 0.00 2.05; C2 -0.40 1.26 2.07; H3 -1.43 1.45 2.43; C4 0.50 2.39 2.01; C5 0.06 3.80 2.06; H6 -0.88 4.08 2.56; C7 1.26 4.62 2.15; H8 1.26 5.64 2.53; C9 2.42 3.76 2.13; H10 3.38 4.03 2.56; C11 1.97 2.36 2.03; H12 2.49 1.55 2.55; Rh(s) -0.27 -0.70 0.12; Rh(s) -0.33 1.99 0.03; Rh(s) -0.29 4.67 0.08; Rh(s) 2.45 4.69 0.12; Rh(s) 2.43 1.98 0.01"}, "run_times": ["a search for a fragment's poses with the learned potential PET-MAD (92 atoms): 651 s on 16 vCPUs (Intel Xeon).", "relaxations with a learned potential, and not DFT (92 atoms): 39 s on one shared H100.", "rev-vdW-DF2 relaxation of a slab, 5 runs (80 to 92 atoms): 67 to 301 s each on 16 vCPUs (AMD EPYC, Intel Xeon).", "rev-vdW-DF2 single point on a slab, with a search for lower electronic states, 4 runs (80 to 92 atoms): 26 to 531 s each on 16 vCPUs (AMD EPYC).", "r²SCAN+rVV10 single point on a slab, with a search for lower electronic states, 2 runs (80 to 92 atoms): 191 to 309 s each on 16 vCPUs (AMD EPYC, Intel Xeon).", "optB88-vdW single point on a slab, with a search for lower electronic states, 2 runs (80 to 92 atoms): 81 to 98 s each on 16 vCPUs (Intel Xeon).", "RPBE single point on a slab, with a search for lower electronic states, 2 runs (80 to 92 atoms): 41 to 61 s each on 16 vCPUs (Intel Xeon).", "rev-vdW-DF2 force constants of an adsorbate by finite differences in the DFT code, 2 runs (92 atoms): 1,335 to 1,398 s each on 16 vCPUs (Intel Xeon)."]}